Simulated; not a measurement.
{"formula": "KAg2Sb2", "space_group": "C2/m", "property": "optical response and colour of a metal", "method": {"name": "r²SCAN+rVV10", "program": "dft", "known_error": "In our tests on 21 metals, its reflectance near 633 nm missed the measured one by 4 percentage points in the median, but by 19 to 28 in copper, TiN and AuAl₂, and in an earlier test by 38 in VN."}, "notes": ["The spectrum is that of independent particles, without local fields or spin–orbit coupling. The free electrons' damping isn't calculated, but taken as 0.1 eV. The transitions between bands are smeared by 0.1 eV, and their lifetimes, which would smooth peaks and dips, are left out.", "A reflectance is a flat surface's at normal incidence, and the colour is that of its mirror reflection in daylight. They and ε are means over polarisations. The film is free-standing and has that mean ε, and the sunlight is AM1.5G. The sphere is far smaller than the wavelength, and a value for a range is a mean over photon energy.", "r²SCAN+rVV10 puts the filled d bands of Ag too high, so any transitions from them begin too low, in a true metal by some tenths of an eV.", "The lowest plasmon is taken as the first energy at which ε₁ rises through zero with an ε₂ under 2, or under 5 if that zero is sharp. The strongest peak of energy loss can lie far higher. Over 8 eV ε₁ often grazes zero, so the plasmon can be many eV wide, and another zero could have counted. Its energy hasn't been tested against measurement."], "caution": "The crystal's structure or ground state is in some doubt; see the notes after the results.", "structure": {"cell": {"a": 12.27, "b": 4.725, "c": 4.864, "beta": 110.97}, "sites": [["K", "2a", 0, 0, 0], ["Ag", "4i", 0.2486, 0, 0.8114], ["Sb", "4i", 0.3768, 0, 0.4192]], "relaxed_in": "r²SCAN+rVV10", "starting_structure": "a guess, made by putting other elements into another crystal's structure, and relaxing or resizing it with learned potentials"}, "values": {"unscreened_plasma_energy_of_free_electrons_eV": 3.77, "least_unscreened_plasma_energy_over_polarisations_eV": 3.2, "polarisation_of_plasmon_and_onset": "in the direction in which the crystal conducts best", "lowest_plasmon_eV": 11.18, "interband_onset_eV": null, "reflectance_percent": {"450 nm": 39, "550 nm": 41, "633 nm": 40, "650 nm": 39}, "permittivity_at_633_nm": {"ε1": 7.8, "ε2": 14}, "interband_ε2": {"0.5 eV": 5.8, "0.75 eV": 6.6, "1 eV": 7.0, "1.25 eV": 5.3, "1.5 eV": 6.2, "2 eV": 15, "3 eV": 7.6, "5 eV": 7.2}, "colour_CIELAB": {"L*": 70, "a*": -2, "b*": 2, "C*": 3}, "sunlight_absorbed_by_an_opaque_piece_percent": 59, "daylight_through_a_10_nm_film_percent": 32, "width_of_hyperbolic_range_eV": 0.0, "absorption_of_a_small_sphere_in_water_um2_per_um3": {"400 to 700 nm": 13, "700 to 1350 nm": 9.7}, "mean_interband_ε2_from_800_to_2500_nm": 6.1}, "ground_state": {"method": "r²SCAN+rVV10", "program": "dft", "energy_above_hull_meV_per_atom": 0, "magnetic_order": "none"}, "notes_on_the_results": {"notes": ["The free electrons' plasma energy is 3.77 eV (4.1 at 44° from a, 4.0 along b and 3.2 at 23° from c). The plasmon is given for light polarised in the direction in which the crystal conducts best. That polarisation's ε₁ first rises through zero at 1.11 eV, but with an ε₂ of 10 that is too damped to count as a plasmon. The lowest zero that is sharp, or has little loss, is the plasmon at 11.18 eV.", "Up to 8 eV, the mean ε₂ of the transitions between bands has local peaks of 15 at 2.1 eV and 11 at 4.0 eV. For light polarised in the direction in which the crystal conducts best, the ε₂ of the transitions between bands is already over 1 at 0.3 eV, the lowest energy that is looked at, so no onset is given. A clear window, in which it stays under 1 just above the plasmon, is looked for only where the plasmon lies under 5 eV.", "At 633 nm, by axis, ε is 5.0 + 19i at 33° from a, 6.9 + 7.2i along b and 12 + 17i at 54° from c. Depending on the polarisation, the reflectance runs from 31 to 56%, a contrast of 25 points.", "Between 0.5 and 5 eV, a small sphere of it in water absorbs with its most prominent peak at 1.12 eV, where its cross-section for each volume is 17 μm² per μm³ and ε is −2.9 + 4.0i for the polarisation that absorbs most. By 5 eV that cross-section has risen further, to 81. The sphere's plasmon needs ε₁ near −3.5 and a small ε₂.", "From 2.13 eV to 3.78 eV, ε₁ is negative for one polarisation and positive for another, and that is the widest of several such stretches. But to count as hyperbolic it has to be larger in size than ε₂ in both, and no such range is 0.05 eV wide. Within that stretch it comes nearest at 2.88 eV, where ε is −7.3 + 11i perpendicular to the bc plane and 7.2 + 6.1i along c.", "The remaining notes are on the crystal's structure and ground state.", "Learned potentials relaxed some other structures of this formula and put them higher, and DFT didn't calculate them, so one may still be lower."]}, "run_times": {"this_property": ["r²SCAN+rVV10 single point with independent-particle optics (5 atoms, 480 k-points, 240-point k-mesh for the optics, 76 bands, k·p interpolation between the k-points): 97 s on 4 vCPUs (Intel Xeon)."]}}